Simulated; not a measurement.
{"formula": "Sr3LaAl3TaO12", "space_group": "Cmmm", "property": "plasma frequency and Fermi velocity", "method": {"name": "r²SCAN", "program": "The DFT code and BoltzTraP2 26.3.1", "known_error": "In our tests on 28 metals, its plasma frequencies missed the measured ones by 13% in the median and were mostly too high, most of all in the magnets Fe and FeSn, at 1.7 and 2.6 times the measured."}, "notes": ["BoltzTraP2 interpolated the bands from 88 irreducible k-points. The sums over the Fermi surface are at 300 K, without spin–orbit coupling. The plasma frequency is Drude's, unscreened. All electrons are taken to have one mean free path λ, which isn't calculated. Correlations that make electrons heavier are left out.", "These are the figures of the magnetic order that is given, and can change much with that order.", "The remaining notes are on the crystal's structure and ground state.", "Without a U, r²SCAN can turn an insulating oxide or halide with moments into a metal.", "r²SCAN can give a metal moments that are too large, or that the real one lacks, and can choose the wrong order."], "caution": "The crystal's structure or ground state is in some doubt; see the notes after the results.", "structure": {"cell": {"a": 10.851, "b": 10.9, "c": 7.723}, "sites": [["Sr", "4k", 0, 0, 0.2358], ["Sr", "8m", 0.25, 0.25, 0.2366], ["La", "4l", 0, 0.5, 0.2377], ["Al", "4g", 0.2485, 0, 0], ["Al", "4h", 0.2507, 0, 0.5], ["Al", "4i", 0, 0.2477, 0], ["Ta", "4j", 0, 0.2463, 0.5], ["O", "8n", 0, 0.2529, 0.2446], ["O", "8o", 0.2559, 0, 0.2495], ["O", "8p", 0.1209, 0.3781, 0], ["O", "8p", 0.1257, 0.1257, 0], ["O", "8q", 0.1244, 0.3795, 0.5], ["O", "8q", 0.1287, 0.1226, 0.5]], "relaxed_in": "r²SCAN", "starting_structure": "a calculated one from the Materials Project"}, "values": {"plasma_frequency_eV": 1.39, "rms_fermi_velocity_1e5_m_per_s": 1.8, "resistivity_times_mean_free_path_1e-16_ohm_m2": 48.0, "lowest_plasma_frequency_eV": 1.26, "highest_plasma_frequency_eV": 1.55, "resistivity_times_mean_free_path_along_best_axis_1e-16_ohm_m2": 37.6, "resistivity_times_mean_free_path_along_worst_axis_1e-16_ohm_m2": 57.9, "spin_polarisation_of_current_percent": -81}, "ground_state": {"method": "r²SCAN", "program": "dft", "energy_above_hull_meV_per_atom": 41, "magnetic_order": "ferromagnetic", "kind_of_order_is_decided_in_this_method": false}, "notes_on_the_results": {"notes": ["The plasma frequency is 1.55 eV along c, 1.34 along a and 1.26 along b, with a root mean square of 1.39.", "The resistivity times λ is 37.6 × 10⁻¹⁶ Ω m² along c, 53.7 along a and 57.9 along b, with a harmonic mean of 48.0.", "The mean plasma frequency is 0.42 eV for the majority spin and 1.32 eV for the minority spin, which add in squares. In these sums the two spins have 0.03 and 0.23 states per eV and atom, with root-mean-square velocities of 1.51 and 1.84 × 10⁵ m/s. With one relaxation time, the current's spin polarisation is 81%, in favour of the minority spin.", "The remaining notes are on the crystal's structure and ground state.", "Learned potentials relaxed some other structures of this formula and put them higher, and DFT didn't calculate them, so one may still be lower.", "The magnetic order is undecided, since the lowest states are too close to rank with confidence.", "The ground state's Fermi level lies about 0.4 eV below a gap of about 3.8 eV, with 2 holes between them for every 40 atoms. A functional without exact exchange, or a high symmetry, can spread out a carrier that the real crystal traps."]}, "run_times": {"this_property": ["r²SCAN single point with band energies, 3 runs (40 atoms, 200 k-points, spin-polarised): from 49 s (bands at 39 k-points) to 2.7 min (bands at 320 k-points) on 16 vCPUs (AMD EPYC), summing to 5.3 min.", "BoltzTraP2, band interpolation and Boltzmann transport, 2 runs (40 atoms): 3 s (21 bands, 39 irreducible k-points) and 3 s (22 bands, 88 irreducible k-points) on 4 vCPUs (Intel Xeon).", "Together these used 85 vCPU-minutes."]}}